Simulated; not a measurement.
{"formula": "Sr2NpPuN4", "space_group": "P2/m", "property": "electric field gradients and quadrupole couplings", "method": {"name": "r²SCAN", "program": "dft", "known_error": "In our tests on 74 crystals, none a known magnet or with a U, 83 quadrupole couplings lay typically 10% from the measured ones, but small ones can be far off, and in four salts with nearly degenerate d orbitals Fe's Mössbauer splittings were mostly 1.6 to 3 times too large."}, "notes": ["The gradients are for atoms at rest. Vzz is the tensor's principal value of largest size. A coupling is the size of eQVzz/h, for the isotope's tabulated quadrupole moment Q (Stone, IAEA, INDC(NDS)-0833, 2021). A site's number counts its element's sites in the structure's order.", "Spin–orbit coupling is left out, which can move the gradients at and beside Np and Pu. In our tests it moved some heavy elements' by next to nothing, and Bi's in Bi₂Se₃ by over half.", "The gradients are those of the magnetic state, whose order, uneven filling of the orbitals or slight distortion can give a site a gradient or an asymmetry that the structure's symmetry forbids. Where it makes a site's atoms differ, the largest is given. An NQR line leaves out the hyperfine field of that order, which would split it.", "The remaining notes are on the crystal's structure and ground state.", "A partly filled 5f shell has several states in r²SCAN, and a calculation can end in one that is up to 0.1 eV per atom above the lowest, with another gap and another ranking of the magnetic orders. In our tests, r²SCAN's volumes for metals with moments on uranium, plutonium or americium ran from 6% too small to 15% too large.", "The ground state's moments on neptunium and plutonium are the spins alone, without the orbital moments that spin–orbit coupling brings. The real moments on neptunium and plutonium, and their order, may be quite different, and in many such metals they vanish.", "DFT can miss strong correlation in the 5f bands of neptunium and plutonium, so the real states at the Fermi level may be quite different.", "r²SCAN can give a metal moments that are too large, or that the real one lacks, and can choose the wrong order."], "caution": "Some of these results are doubtful; see the notes after them.", "structure": {"cell": {"a": 6.217, "b": 3.584, "c": 6.33, "beta": 109.42}, "sites": [["Sr", "1a", 0, 0, 0], ["Sr", "1e", 0.5, 0.5, 0], ["Np", "1f", 0, 0.5, 0.5], ["Pu", "1g", 0.5, 0, 0.5], ["N", "2m", 0.2314, 0, 0.7028], ["N", "2n", 0.2636, 0.5, 0.2959]], "relaxed_in": "r²SCAN", "starting_structure": "a calculated one from the Alexandria database"}, "values": {"sites": {"Sr1": {"Vzz_1e21_V_per_m2": -7.1, "asymmetry": 0.01, "isotope": "87Sr", "quadrupole_coupling_size_MHz": 52.4, "highest_NQR_line_MHz": 8.73}, "Sr2": {"Vzz_1e21_V_per_m2": -7.19, "asymmetry": 0.28, "isotope": "87Sr", "quadrupole_coupling_size_MHz": 53.0, "highest_NQR_line_MHz": 8.78}, "Np": {"Vzz_1e21_V_per_m2": null}, "Pu": {"Vzz_1e21_V_per_m2": null}, "N1": {"Vzz_1e21_V_per_m2": 0.77, "asymmetry": 0.46, "Vzz_axis": "at 59° to its shortest bond (to Np)", "isotope": "14N", "quadrupole_coupling_size_MHz": 0.379, "highest_NQR_line_MHz": 0.327}, "N2": {"Vzz_1e21_V_per_m2": 0.7, "asymmetry": 0.39, "Vzz_axis": "at 59° to its shortest bond (to Pu)", "isotope": "14N", "quadrupole_coupling_size_MHz": 0.344, "highest_NQR_line_MHz": 0.291}}}, "ground_state": {"method": "r²SCAN", "program": "dft", "energy_above_hull_meV_per_atom": 9, "magnetic_order": "ferromagnetic", "kind_of_order_is_decided_in_this_method": false}, "notes_on_the_results": {"notes": ["In 10²¹ V/m², Vzz comes out as +47.3 (asymmetry 0.16) at Np and +44.2 (asymmetry 0.25) at Pu. That isn't given as a value, since the f shell may be partly filled, and this calculation can't be relied on for which of its orbitals are filled.", "By Löwdin's projections, N1's p orbital along the axis of Vzz holds 1.34 electrons, and the two across it 1.36 each on average; N2's p orbital along the axis of Vzz holds 1.35 electrons, and the two across it 1.36 each on average. These counts move charge from anions to cations, so they compare only between sites with like neighbours, and to about 0.03 electron. In our tests an imbalance of under 0.2 electron followed the gradient poorly.", "At Sr1 and Sr2, a coarser mesh of k-points may change the gradient by up to a quarter, or by 0.04 × 10²¹ V/m² where it is small.", "The remaining notes are on the crystal's structure and ground state.", "The magnetic order is undecided, since the lowest states are too close to rank with confidence.", "The magnetic order is in doubt, since the runs that ranked the orders may have filled the orbitals differently.", "The ground state's bands, in r²SCAN, touch or overlap only slightly, and that functional can close a real gap.", "Spin–orbit coupling takes the ground state's density of states at the Fermi level from 0.10 to 0.25 per eV per atom."]}, "run_times": {"this_property": ["r²SCAN single point with electric field gradients, 2 runs (8 atoms, spin-polarised): 4.6 min (1,400 k-points) and 8.8 min (3,042 k-points) on 16 vCPUs (Intel Xeon).", "r²SCAN single point (8 atoms, 686 k-points, spin-polarised): 58 s on 16 vCPUs (AMD EPYC).", "Together these used 3.8 vCPU-hours."]}}